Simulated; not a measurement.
{"formula": "LiBiMnCl6", "space_group": "P-31c", "property": "refractive index and optical absorption", "method": {"name": "r²SCAN+U+rVV10 by independent particles, moved to HSE06's gap, without excitons, local fields, phonons or spin–orbit coupling", "program": "dft", "known_error": "We have no test on magnets, and in our tests on 54 other crystals with direct gaps over 1.2 eV, it missed the refractive index measured below the gap by 3% on average."}, "notes": ["In a magnet one shift for all transitions is crude, and those within an ion's own shell, which colour many such crystals, are missing. If p, d or f levels of Bi form a band edge, spin–orbit coupling mixes them, which can shrink the spread between polarisations.", "Spin–orbit coupling, which is left out, narrows the band gap by an estimated 0.94 eV, and may move the onsets by as much.", "The onsets share the error of HSE06's gap. In our tests on 44 magnetic insulators of 3d metals, HSE06 missed the measured gap, mostly an edge of absorption, by 0.7 eV on average, and was usually too wide.", "The remaining notes are on the crystal's structure and ground state.", "In our tests on five chlorides and bromides, the gap in r²SCAN with a U was up to 1.5 eV too narrow.", "With spin–orbit coupling a gap in r²SCAN+U+rVV10 is usually too narrow, so it needn't be nearer the real one than the gap without.", "r²SCAN+U+rVV10 can choose the wrong magnetic order, or give one to a crystal that really has none."], "structure": {"cell": {"a": 6.568, "c": 11.566}, "sites": [["Li", "2b", 0, 0, 0], ["Bi", "2c", "1/3", "2/3", 0.25], ["Mn", "2d", "2/3", "1/3", 0.25], ["Cl", "12i", 0.0212, 0.3463, 0.6232]], "relaxed_in": "r²SCAN+U+rVV10 (U = 1.7 eV on Mn)", "starting_structure": "a calculated one from the Alexandria database"}, "values": {"refractive_index_at_long_wavelengths": 1.97, "electronic_permittivity": 3.87, "refractive_index_at_589_nm": 2.02, "refractive_index_at_589_nm_by_polarisation": {"across c": 2.04, "along c": 1.98}, "birefringence_at_long_wavelengths": 0.053, "birefringence_at_589_nm": 0.058, "abbe_number": 24, "onset_of_direct_absorption_at_1_per_μm_eV": 4.71, "onset_above_band_gap_eV": 0.08, "onset_of_direct_absorption_at_10_per_μm_eV": 4.96, "direct_absorption_at_589_nm_per_μm": 0, "efficiency_of_an_ideal_solar_cell_0.5_μm_thick_by_direct_absorption_percent": 0.0}, "ground_state": {"method": "r²SCAN+U+rVV10", "program": "dft", "energy_above_hull_meV_per_atom": 20, "magnetic_order": "antiferromagnetic"}, "notes_on_the_results": {"notes": ["Every transition is moved up by 0.73 eV, which makes the least direct gap 4.71 eV, as in HSE06. The band gap in HSE06 is 4.63 eV, and without phonons nothing is absorbed between the two.", "The transition across r²SCAN+U+rVV10's least direct gap, at Γ, is allowed: its Kane energy 2|p|²/m is 1.15 eV, as a mean over polarisations (1.7 across c and 0.00 along c). That is summed over the 2 transitions within about 0.03 eV of the lowest.", "Some polarisation reaches 1 per μm at 4.71 eV, and at 4.81 eV all of them do, a spread of 0.10 eV. By axis, it is first reached at 4.71 eV across c and 4.81 eV along c.", "Up to 12 eV, the mean ε₂, smoothed by 0.1 eV, has peaks of 6.2 at 5.6 eV, 7.0 at 6.7 eV and 3.1 at 9.1 eV."]}, "run_times": {"this_property": ["HSE06 single point with band energies (18 atoms, 18 k-points, bands at 3 k-points, spin-polarised): 2.2 min on 16 vCPUs (Intel Xeon).", "r²SCAN+U+rVV10 single point with independent-particle optics (18 atoms, 144 k-points, 165 bands, k·p interpolation between the k-points, spin-polarised): 74 s on 16 vCPUs (Intel Xeon).", "r²SCAN+U+rVV10 single point with independent-particle optics (18 atoms, 144 k-points, 1 k-point for the optics, 51 empty bands, spin-polarised): 1.8 min on 16 vCPUs (Intel Xeon).", "Together these used 84 vCPU-minutes."]}}